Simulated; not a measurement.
{"fragment": "SiCl2CH3", "formula": "SiCH3Cl2", "face": "TiSi(210)", "about": "Part of a network of reactions for the thermal atomic layer deposition of TiSi on itself. The slab was cut from the crystal at rev-vdW-DF2's lattice (a = 6.520, b = 3.632, c = 4.994 Å), and is 8.2 Å thick, with its lowest 56% of atoms held and Si outermost. In rev-vdW-DF2 it had the lowest surface energy of 38 endings of 9 low-index faces that aren't polar, each in its smallest cell, at chemical potentials midway between those of the film's equilibria with its two neighbouring solids. In rev-vdW-DF2's tests of this slab with Cl, CO and an adatom, a finer k-mesh than the energies' moved an energy of adsorption by up to 0.005 eV (0.3%), a wider cell (where the site was the same) by 0.006 eV (0.4%), and more held layers by 0.03 eV (1.6%), where the percentages are of those energies' mean size.", "method": "Plane-wave PAW DFT. rev-vdW-DF2 made the structures and vibrations, from starts that learned potentials proposed, and r²SCAN+rVV10, optB88-vdW and RPBE are single points on those structures. optB88-vdW is close kin to rev-vdW-DF2, so their agreement shows little, and RPBE has no dispersion, so it binds large fragments too weakly. A star marks what is adsorbed. Each fragment is alone in its cell on a clean face, where a film that grows is crowded and rough. Energies are electronic, with no zero-point energy unless they say so. The slab is Ti32Si32, with its lowest 36 atoms held, in a cell of 0.97 nm² by 25 Å, with a dipole correction. Its k-mesh is 2×2 shifted for structures and 3×3 shifted for energies, which are extrapolated from a Gaussian smearing of 0.2 eV. Each energy had a search for lower electronic states. rev-vdW-DF2's also tested for a magnet, and the other methods have spin only where it found one. Free molecules and solids were relaxed in rev-vdW-DF2 too, in cells and meshes of their own, and each method has one cutoff for them and the slab. Atoms count as bonded within 1.22 times the sum of their covalent radii plus 0.1 Å, and hollows of different stacking aren't told apart. Wavenumbers are with the slab held still, so by the reduced mass the stretch of a bond to one of its atoms is too low, by up to about half where that atom is much the lighter.", "search": "The learned potential PET-MAD relaxed 112 starts, which were made by docking it at random sites. It then tried 64 changes to the lowest. Another learned potential relaxed 144 more starts. DFT relaxed 3 of the proposed structures.", "known_errors": ["Against 9 binding energies of H, O and small molecules on Ru, Rh and Ir, derived from measurements, the mean absolute error was 0.33 eV (29% of the mean size) in rev-vdW-DF2, 0.49 (43%) in r²SCAN+rVV10, 0.33 (29%) in optB88-vdW and 0.29 (25%) in RPBE. In rev-vdW-DF2, all of them were too strong. RPBE's error is mostly that of NH₃ and two alkanes, which it binds too weakly or not at all. In rev-vdW-DF2, 7 differences between them of over 0.2 eV (0.61 on average) were 25% off, and 100% had the right sign. So rev-vdW-DF2 missed our pass mark (0.2 eV and 25%, with differences under 50% off and 85% right in sign). Trends between faces are barely tested. No measured case had a halogen, a precursor or a large ligand, or was on Mo or a compound.", "A random 75 early fragments were searched again, about three times as hard and from another seed. In rev-vdW-DF2 that found a state over 0.1 eV lower (3% of a mean formation energy) in 6 of them, by at most 0.8 eV. The larger ones among them had had about 50 to 65 starts on PET-MAD, where later ones have 112."], "first_starts_that_became_something_else_on_PET-MAD": {"SiClCH3* + Cl*": 5}, "formation_energy_eV": {"reaction": "CH4(g) + SiH4(g) + 2 HCl(g) → SiCl2CH3* + 3.5 H2(g)", "rev-vdW-DF2": -2.96, "r²SCAN+rVV10": -2.92, "optB88-vdW": -3.01, "RPBE": -1.55, "range": "1.46 eV, 56% of their mean size (0.09 eV without RPBE)", "signs": "agree"}, "in_rev-vdW-DF2": {"bonded": "Si to 1 Ti; Cl to 1 Ti (×2)", "bonds_to_the_slab_Å": {"Si5–Ti(s)": [2.5], "Cl6–Ti(s)": [2.59], "Cl7–Ti(s)": [2.52]}, "own_bonds_Å": {"C1–H2": 1.1, "C1–H3": 1.1, "C1–H4": 1.1, "C1–Si5": 1.89, "Si5–Cl6": 2.28, "Si5–Cl7": 2.29}, "bader_charge_e": -0.68, "bader_charges_e": {"C1": -0.7, "H2": 0.03, "H3": 0.02, "H4": 0.03, "Si5": 1.36, "Cl6": -0.71, "Cl7": -0.71}, "work_function_eV": {"clean": 4.59, "with_it": 4.56}, "d_band_centre_of_the_bonded_atoms_when_clean_eV": 1.03, "largest_move_of_a_slab_atom_Å": 0.22, "wavenumbers_cm-1": "66 74 83 126 152 160 161 178 204 248 285 320 664 751 759 1214 1392 1393 2937 3019 3034", "poses_and_their_eV_above_it_on_the_structures_mesh": [["Si to 1 Ti; Cl to 1 Ti (×2)", 0.0], ["Si to 1 Si and 1 Ti; Cl to 1 Ti (×2)", 0.32], ["Si to 1 Ti; Cl to 1 Ti", 0.39]], "structure_Å": "C1 0.00 0.00 3.13; H2 -0.53 -0.27 4.05; H3 1.01 -0.45 3.14; H4 0.10 1.09 3.08; Si5 -0.91 -0.61 1.60; Cl6 -1.23 -2.77 2.25; Cl7 -2.99 0.14 2.20; Ti(s) -0.36 -0.36 -0.83; Ti(s) -0.96 -3.48 -0.23; Ti(s) -3.18 0.87 -0.20"}, "run_times": ["a search for a fragment's poses with the learned potential PET-MAD (71 atoms): 278 s on 16 vCPUs (Intel Xeon).", "relaxations with a learned potential, and not DFT (71 atoms): 18 s on one shared H100.", "rev-vdW-DF2 relaxation of a slab, 4 runs (64 to 71 atoms): 52 to 136 s each on 16 vCPUs (AMD EPYC, Intel Xeon).", "rev-vdW-DF2 single point on a slab, with a search for lower electronic states, 3 runs (64 to 71 atoms): 60 to 331 s each on 16 vCPUs (AMD EPYC, Intel Xeon).", "r²SCAN+rVV10 single point on a slab, with a search for lower electronic states, 2 runs (64 to 71 atoms): 165 to 346 s each on 16 vCPUs (AMD EPYC, Intel Xeon).", "optB88-vdW single point on a slab, with a search for lower electronic states, 2 runs (64 to 71 atoms): 37 to 72 s each on 16 vCPUs (AMD EPYC, Intel Xeon).", "RPBE single point on a slab, with a search for lower electronic states, 2 runs (64 to 71 atoms): 32 to 66 s each on 16 vCPUs (Intel Xeon).", "rev-vdW-DF2 force constants of an adsorbate by finite differences in the DFT code, 2 runs (71 atoms): 193 to 373 s each on 16 vCPUs (AMD EPYC)."]}